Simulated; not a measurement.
{"formula": "Ba2Se", "space_group": "P-3m1", "property": "relaxed structure and formation energy", "method": {"name": "r²SCAN+rVV10", "program": "dft", "known_error": "On layered crystals in our tests, it missed measured formation enthalpies by 0.08 eV per atom and volumes by 1.9% on average. Its competing phases and elements may have used any of our builds. Put on one zero, their energies agreed within 0.13 meV per atom in nine of ten, but about one magnetic run in fifty ended in another state."}, "notes": ["A learned potential took the relaxation's first steps, and DFT finished it. No distortion of lower symmetry was looked for, except any that an order of spins or orbitals brings, so the crystal may be unstable against one.", "The hull is built from a list of measured and predicted phases of these elements, in the same method. Most of those were relaxed by a learned potential and then loosely by DFT, which in a few left the potential's cell as it was.", "The states at the Fermi level are averaged over about 0.1 eV.", "The formation energy is relative to bcc Ba and trigonal Se.", "Our list of phases has no other structure of this formula, so none was compared.", "r²SCAN+rVV10 can give a metal moments that are too large, or that the real one lacks, and can choose the wrong order."], "structure": {"cell": {"a": 4.624, "c": 7.82}, "sites": [["Ba", "2d", "1/3", "2/3", 0.2448], ["Se", "1a", 0, 0, 0]], "relaxed_in": "r²SCAN+rVV10", "before_relaxation": {"source": "a calculated one from the Alexandria database", "space_group": "P-3m1", "cell": {"a": 4.603, "c": 7.97}, "sites": [["Ba", "2d", "1/3", "2/3", 0.2435], ["Se", "1a", 0, 0, 0]]}}, "values": {"formation_energy_eV_per_atom": -1.511, "energy_above_hull_meV_per_atom": 85, "cohesive_energy_eV_per_atom": 3.9, "band_gap_eV": 0.0, "states_at_fermi_level_per_eV_per_atom": 0.65, "unenhanced_sommerfeld_coefficient_mJ_per_K2_per_mol_of_atoms": 1.52, "density_g_per_cm3": 4.05, "volume_Å3_per_atom": 48.27, "magnetic_order": "ferrimagnetic", "kind_of_order_is_decided_in_this_method": true, "net_moment_μB_per_formula_unit": 0.1, "dimensions_of_bonding": 2, "is_polar": false, "nearest_neighbours_Å": {"Ba–Se": 3.29}, "neighbours": {"Ba": "3 Se at 3.29 Å [BaSe₃, with angles of 89°]", "Se": "6 Ba at 3.29 Å [SeBa₆ octahedron]"}, "lowest_mixture_of_other_formulas": [{"formula": "BaSe", "space_group": "Fm-3m", "share_of_atoms": 0.667, "formation_energy_eV_per_atom": -2.395, "structure_is_from": "the Materials Project"}, {"formula": "Ba", "share_of_atoms": 0.333}], "energy_above_that_mixture_meV_per_atom": 85}, "notes_on_the_results": {"notes": ["Through its 3 Se, Ba shares edges with 3 Ba, and corners with 9 Ba (Ba–Se–Ba 89 to 180°).", "The strongest bonds, judged by their lengths, form layers, and the shortest contact between those is Ba–Ba at 4.80 Å.", "In its magnetic order, a distortion shifts atoms by up to 0.03 Å, which is averaged out in the structure that is given. Before that averaging, half of Ba has 3 Se at 3.32 Å and half has 3 Se at 3.25 Å."]}, "run_times": {"relaxation_and_ground_state": ["The learned potential PET-MAD, first guess at the structure, which DFT may not use (3 atoms): 14 s on 4 vCPUs (AMD EPYC).", "r²SCAN+rVV10 single point, 7 runs: from 5 s (3 atoms, 288 k-points, light settings) to 16 s (3 atoms, 288 k-points, spin-polarised, light settings) on 4 vCPUs, summing to 72 s.", "r²SCAN+rVV10 single point, 2 runs (6 atoms, 144 k-points, spin-polarised, light settings): 8 s each on 16 vCPUs (AMD EPYC).", "r²SCAN+rVV10 relaxation, 8 runs: from 8 s (3 atoms, 320 k-points, spin-polarised, 2 steps) to 32 s (3 atoms, 1,944 k-points, spin-polarised, 4 steps) on 16 vCPUs (AMD EPYC), summing to 2.4 min.", "r²SCAN+rVV10 single point with band energies, 2 runs (3 atoms, 1,944 k-points, spin-polarised): 21 s (bands at 190 k-points) and 21 s (bands at 80 k-points) on 16 vCPUs (AMD EPYC).", "Together these used 59 vCPU-minutes."]}}